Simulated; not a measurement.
{"formula": "Zn2PdO4", "space_group": "Imma", "property": "refractive index and optical absorption", "method": {"name": "r²SCAN by independent particles, moved to HSE06's gap, without excitons, local fields, phonons or spin–orbit coupling", "program": "dft", "known_error": "In our tests on 54 crystals with direct gaps over 1.2 eV, it missed the refractive index measured below the gap by 3% on average, while Abbe numbers were about a quarter too high, and absorption near the edge was often only half the measured."}, "notes": ["The onsets share the error of HSE06's gap. We have no test on such crystals, and in our tests on nine compounds of Pd, Pt or Ir without moments, none an oxide, fluoride or chloride, HSE06 missed the measured gap by 0.3 eV on average, either way.", "Coordinates of k are in the reciprocal axes of the conventional cell.", "The remaining notes are on the crystal's structure and ground state.", "The gap of an oxide of Zn, Cd, In or tetravalent Sn in r²SCAN is often half the real one."], "caution": "Some of these results are doubtful; see the notes after them.", "values": {"refractive_index_at_long_wavelengths": 2.42, "electronic_permittivity": 5.85, "refractive_index_at_589_nm": 2.61, "refractive_index_at_589_nm_by_polarisation": {"along a": 2.53, "along b": 2.66, "along c": 2.62}, "birefringence_at_long_wavelengths": 0.119, "birefringence_at_589_nm": 0.126, "abbe_number": null, "onset_of_direct_absorption_at_1_per_μm_eV": 2.5, "onset_above_band_gap_eV": 0.98, "onset_of_direct_absorption_at_10_per_μm_eV": 3.38, "direct_absorption_at_589_nm_per_μm": 0, "efficiency_of_an_ideal_solar_cell_0.5_μm_thick_by_direct_absorption_percent": 7.3}, "structure": {"cell": {"a": 5.881, "b": 6.044, "c": 8.653}, "sites": [["Zn", "4c", 0.25, 0.25, 0.25], ["Zn", "4e", 0, 0.25, 0.6475], ["Pd", "4a", 0, 0, 0], ["O", "8h", 0, 0.0176, 0.2315], ["O", "8i", 0.2284, 0.25, -0.0008]], "relaxed_in": "r²SCAN", "starting_structure": "a guess, made by putting other elements into another crystal's structure, and relaxing or resizing it with learned potentials"}, "ground_state": {"method": "r²SCAN", "program": "dft", "energy_above_hull_meV_per_atom": 19, "magnetic_order": "none"}, "notes_on_the_results": {"notes": ["Every transition is moved up by 1.29 eV, which makes the least direct gap 1.97 eV, as in HSE06. The band gap in HSE06 is 1.52 eV, and without phonons nothing is absorbed between the two.", "The transition across r²SCAN's least direct gap, at the zone-boundary point k = (0, 0, 1), is forbidden or nearly so: its Kane energy 2|p|²/m is under 0.01 eV. The first transition at that point whose mean Kane energy is 1 eV or more lies 1.85 eV higher.", "Direct absorption that is under 1 per μm, but can still matter in a thick piece, begins at the least direct gap of 1.97 eV.", "The polarisations' onsets lie close together: their spread, from where one reaches 1 per μm to where all do, is 0.01 eV.", "Up to 9 eV, the mean ε₂, smoothed, has peaks of 0.98 at 2.7 eV, 8.4 at 5.3 eV and 8.4 at 5.9 eV.", "The mean index rises by 0.3038 from 656 to 486 nm, for an Abbe number of 5.3, which doesn't count, since the crystal absorbs at or near those wavelengths.", "Sunlight (AM1.5G) offers 28.3 mA/cm² above the band gap of 1.52 eV, of which a film 500 nm thick on a mirror, with no reflection at its front, absorbs 6.7 by direct transitions. With only the radiative loss of a perfect absorber with that gap, a film's efficiency would be 7.3%. With so indirect a gap a real film also absorbs with a phonon's help, as silicon does, and could be far more efficient. That is as uncertain as the absorption near the edge.", "The shift exceeds the gap that it corrects, so the strength of the absorption near the edge is uncertain.", "The remaining notes are on the crystal's structure and ground state.", "The crystal lies 19 meV per atom above another structure of this formula, one from Alexandria in space group P4_122."]}, "run_times": {"this_property": ["HSE06 single point with band energies (14 atoms, 5×5×5 k-mesh, bands at 5 k-points): 37 s on 16 vCPUs (AMD EPYC).", "r²SCAN single point with independent-particle optics, 2 runs (14 atoms, 192 k-points): 24 s (1 k-point for the optics, 28 empty bands) and 8.3 min (47 empty bands) on 4 vCPUs (AMD EPYC).", "Together these used 45 vCPU-minutes."]}}